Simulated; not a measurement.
{"title": "On Fe(110) with an adatom, one Fe atom takes 2 Cl and then 1 N₂H₄", "sort": "ligands on a metal's adatom", "process": "A model of a step in thermal atomic layer etching. Materials and reagents are varied systematically, so this pair needn't be a known or workable etch.", "surface": "Fe(110) with an adatom. The reacting atom is the added Fe. It starts with 4 Fe as neighbours.", "notation": "Each energy is that of its equation's right side less the left, so it's negative where energy is released. What isn't in square brackets is a gas.", "series": [{"series": "On metals with an adatom, a metal atom takes 2 Cl and then 1 N₂H₄", "what_changes": "the surface", "here": "Fe(110) with an adatom"}, {"series": "On Fe(110) with an adatom, one Fe atom takes 2 Cl and then 1 of a neutral base", "what_changes": "the ligand", "here": "N₂H₄"}, {"series": "On Fe(110) with an adatom, one Fe atom takes 2 Cl and then one N₂H₄ after another", "what_changes": "their number", "here": 1}], "method": {"slab": "The slab was cut from the crystal at r²SCAN+rVV10's lattice, with 3 atomic layers, of which the lowest is held at the bulk's places. One further atom sits where the crystal would go on. For this record DFT relaxed all but the 25 held atoms of the slab's 76 (Fe₇₆), in a periodic cell of 14.27 by 12.36 Å at 55° (1.44 nm²) that is 25 Å high.", "dft": "Plane-wave PAW DFT in our DFT code, with a cutoff of 570 eV (around which the plane waves fade out), a 3×3 mesh of k-points centred on Γ, Gaussian smearing of 0.1 eV and a dipole correction. Each gas is one molecule in a box, at the same cutoff. Structures were converged on r²SCAN+rVV10's own forces, to 0.03 eV/Å unless a doubt says otherwise, by our optimiser, in which a learned potential only chooses the next point. Each energy is then a single point with a search for lower electronic states, magnetic ones included. That search keeps the metal's magnetic order.", "search": "Each changed surface was searched with the potential PET-MAD-S 1.6, learned from r²SCAN without spin, with D3(BJ) added, in 144 to 192 relaxations from random starts, short hot dynamics and ligands placed anew. The lowest forms were then annealed and ranked again by a second learned potential, for further starts. Only forms in which every ligand is whole and bonded to the reacting atom, and no other metal atom has moved by over 1.6 Å, were counted. Each ligand also had to be no more than 0.3 Å further from the adatom than from the terrace. Molecules' shapes and spins were searched with the learned potential OrbMol-v2. DFT relaxed the lowest one or few of each, and its own lowest is given. A lower form may exist.", "crystal": "The bulk crystal is Fe in the space group Im-3m, relaxed in r²SCAN+rVV10, with a 23×23×23 mesh of k-points."}, "known_errors": ["This sort of step hasn't been checked against measurements on surfaces.", "A search with twice the effort and another seed led DFT to a form of one of the changed surfaces over 0.1 eV lower in 11 of 46 repeated cases (by up to 1.33 eV). Those repeats were made without any deeper search. On halides, slabs with 1.5 to 2.1 times the atoms changed 12 cases' energies by 0.076 eV on average (2.1% of their mean size), and by at most 0.22. VASP, on the same structures and where it found the same total moments, changed 26 cases' energies by 0.035 eV on average (1.3% of their mean size), and by at most 0.18. A finer k-mesh changed 24 cases' energies by 0.007 eV on average (0.2% of their mean size), and by at most 0.08.", "Molecules and crystals passed our check of the changes between like cases, against measured or tabulated enthalpies, which include the vibrations that these energies lack. r²SCAN+rVV10's mean errors, with their shares of the enthalpies' mean size, were 0.17 eV (5%) for 19 sublimations of halides, 0.10 eV (9%) for 13 gaseous dimers and adducts, 0.31 eV (33%) for 9 gas reactions that each exchange two to four F for Cl (half of it from InF₃ alone) and 0.33 eV (35%) for 4 reactions that form gaseous acetylacetonates. In the first two groups its values mostly lie above the enthalpies. On r²SCAN+rVV10's structures the four shares were 4, 8, 50 and 52% in HSE06-D3(BJ); 11, 10, 39 and 46% in rev-vdW-DF2; 43, 42, 41 and 53% in RPBE; 4, 5, 35 and 24% in ωB97M-V.", "Energies are electronic ones, extrapolated to no smearing, with no zero-point, thermal or entropy terms and no spin–orbit coupling. They hold for this slab and coverage, and the slab's size wasn't varied for this case.", "These are differences between minima. No barrier was calculated, nor any decomposition of the ligands, and each gas is the one written molecule, though some would condense or form larger ones."], "values": [{"quantity": "energy of the whole removal from this site", "definition": "[the starting surface] + 2 HCl + N₂H₄ → [the surface without its Fe atom] + FeCl₂(N₂H₄) + H₂", "eV": {"r²SCAN+rVV10": -1.36, "rev-vdW-DF2": -1.04, "RPBE": -1.14}, "agreement": "The 2 methods with dispersion agree on the sign, and span 0.32 eV, or 24% of r²SCAN+rVV10's value. RPBE, without dispersion, has the same sign as r²SCAN+rVV10."}, {"quantity": "energy of the whole removal from the bulk crystal", "definition": "[one Fe atom's share of the bulk crystal] + 2 HCl + N₂H₄ → FeCl₂(N₂H₄) + H₂", "eV": {"r²SCAN+rVV10": -0.78, "rev-vdW-DF2": -0.2, "RPBE": -0.45}, "agreement": "The 2 methods with dispersion agree on the sign, and span 0.58 eV, or 74% of r²SCAN+rVV10's value. RPBE, without dispersion, has the same sign as r²SCAN+rVV10."}], "notes": ["DFT gave no minimum for the Fe atom with 2 Cl and 1 N₂H₄ on it. As it relaxed the proposed forms, a ligand was no longer bonded to the reacting atom. So the values that need it aren't given.", "In the search for the surface with 2 Cl on its Fe atom, the learned potential met a form 0.27 eV below its own lowest, in which a ligand was no longer bonded to the reacting atom, and which DFT didn't calculate. That form was passed over, so the state may be metastable."], "states": {"about": "All of these are r²SCAN+rVV10's, unless a key names another method. An atom's number is its place in the cell, and a bonded neighbour is any atom within about 1.3 times the sum of the covalent radii. Atoms' moments are Hirshfeld's. Where a molecule has no bound empty level, its LUMO is a state of its box. A d band's centre is taken from 10 eV below the Fermi level to 5 eV above. The dipole is the whole cell's, and is positive where its positive end is on top. Numbers differ from state to state. Positions are those of the reacting atom, its ligands and their bonded neighbours, or of the atoms around a vacancy, with the vacuum along +z.", "each": [{"state": "the starting surface", "formula": "Fe₇₆", "bonded_neighbours_Å": {"Fe76": "Fe63 2.33, Fe64 2.33, Fe59 2.61, Fe68 2.61"}, "bonds_that_tie_it_to_the_surface_Å": {"Fe76": [2.33, 2.33, 2.61, 2.61]}, "bader_charges_e": {"Fe76": 0.1}, "moments_muB": {"cell": 213.09, "Fe76": 3.38}, "work_function_eV": 4.7, "d_band_centres_from_the_fermi_level_eV": {"Fe76": -1.51}, "cell's_moment_by_method_muB": {"r²SCAN+rVV10": 213.1, "rev-vdW-DF2": 197.6, "RPBE": 199.4}, "dipole_e_Å": 0.22, "positions_Å": "Fe59 9.99 2.06 10.01; Fe63 8.53 4.04 9.91; Fe64 11.45 4.04 9.91; Fe68 9.99 6.02 10.01; Fe76 9.99 4.03 11.72"}, {"state": "the surface with 2 Cl on its Fe atom", "formula": "Fe₇₆Cl₂", "other_starts_relaxed_by_dft_lie_higher_by_eV": [0.0, 0.09, 0.12, 0.13], "bonded_neighbours_Å": {"Fe76": "Fe64 2.29, Fe59 2.53, Fe63 2.54, Fe68 2.83, Cl77 2.32, Cl78 2.32"}, "bonds_that_tie_it_to_the_surface_Å": {"Fe76": [2.29, 2.53, 2.54, 2.83]}, "ligands'_bonds_to_metal_atoms_Å": ["Cl: Cl77–Fe63 2.59, Cl77–Fe67 2.71, Cl77–Fe68 2.47, Cl77–Fe76 2.32", "Cl: Cl78–Fe55 2.69, Cl78–Fe59 2.51, Cl78–Fe60 2.58, Cl78–Fe76 2.32"], "rise_from_its_starting_place_Å": 0.05, "bader_charges_e": {"Fe76": 0.55, "Cl77": -0.65, "Cl78": -0.65, "sum over the ligands": -1.3}, "moments_muB": {"cell": 212.92, "Fe76": 3.05, "Cl77": 0.15, "Cl78": 0.13}, "work_function_eV": 4.68, "d_band_centres_from_the_fermi_level_eV": {"Fe76": -1.51}, "dipole_e_Å": 0.24}, {"state": "N₂H₄", "formula": "N₂H₄", "other_starts_relaxed_by_dft_lie_higher_by_eV": [0.12], "bader_charges_e": {"N1": -0.69}}, {"state": "the surface without its Fe atom", "formula": "Fe₇₅", "other_starts_relaxed_by_dft_lie_higher_by_eV": [0.0, 0.0, 0.0], "moments_muB": {"cell": 209.74}, "work_function_eV": 4.97, "dipole_e_Å": 0.0}, {"state": "FeCl₂(N₂H₄)", "formula": "FeN₂H₄Cl₂", "other_starts_relaxed_by_dft_lie_higher_by_eV": [0.04], "bonded_neighbours_Å": {"Fe1": "N4 2.11, Cl3 2.14, Cl2 2.16"}, "bader_charges_e": {"Fe1": 1.19, "Cl2": -0.65, "Cl3": -0.65, "N4": -0.78}, "moments_muB": {"molecule": 4.0, "Fe1": 3.54, "Cl3": 0.19, "Cl2": 0.17}, "homo_lumo_gap_eV": {"r²SCAN+rVV10": 1.69}, "positions_Å": "Fe1 8.29 8.19 7.50; Cl2 9.53 6.43 7.48; Cl3 6.33 9.07 7.50; N4 9.66 9.78 7.73; N5 10.97 9.50 7.20; H6 9.67 10.01 8.72; H7 9.29 10.59 7.24; H8 11.67 10.00 7.74; H9 11.12 8.51 7.32"}, {"state": "HCl", "formula": "HCl", "bonded_neighbours_Å": {"H1": "Cl2 1.28"}, "bader_charges_e": {"H1": 0.29, "Cl2": -0.29}}, {"state": "H₂", "formula": "H₂", "bonded_neighbours_Å": {"H1": "H2 0.74"}, "bader_charges_e": {"H1": 0.0, "H2": 0.0}}]}, "run_times": ["r²SCAN+rVV10 relaxation in our DFT code, with the learned potential PET-OMat choosing the steps, 13 runs (75 to 84 atoms): 467 to 4,854 s each on 32 vCPUs (AMD EPYC, Intel Xeon).", "r²SCAN+rVV10 single point in our DFT code, with a search for lower electronic states, 13 runs (75 to 84 atoms): 394 to 899 s each on 32 vCPUs (AMD EPYC, Intel Xeon, Intel Xeon 6975P-C).", "rev-vdW-DF2 single point in our DFT code, with a search for lower electronic states, 3 runs (75 to 78 atoms): 211 to 463 s each on 32 vCPUs (AMD EPYC, Intel Xeon).", "RPBE single point in our DFT code, with a search for lower electronic states, 3 runs (75 to 78 atoms): 204 to 339 s each on 32 vCPUs (AMD EPYC, Intel Xeon).", "search for low forms with the learned potential PET-MAD and D3(BJ), 4 runs (75 to 84 atoms): 829 to 2,132 s each on 16 vCPUs (AMD EPYC, Intel Xeon).", "anneals by molecular dynamics, and relaxations with a learned potential, and not DFT, 3 runs (75 to 84 atoms): 36 to 89 s each on one shared H100.", "search for a molecule's low forms with the learned potential OrbMol-v2, 4 runs (2 to 9 atoms): 9 to 48 s each on 8 vCPUs (AMD EPYC).", "r²SCAN+rVV10 relaxation of a molecule in our DFT code, with the learned potential OrbMol-v2 choosing the steps, 6 runs (2 to 9 atoms): 10 to 586 s each on 16 vCPUs (AMD EPYC, Intel Xeon).", "r²SCAN+rVV10 single point of a molecule in our DFT code, with a search for lower electronic states, 4 runs (2 to 6 atoms): 27 to 37 s each on 8 vCPUs (AMD EPYC).", "rev-vdW-DF2 single point of a molecule in our DFT code, with a search for lower electronic states, 3 runs (2 to 6 atoms): 16 to 45 s each on 8 vCPUs (AMD EPYC).", "RPBE single point of a molecule in our DFT code, with a search for lower electronic states, 3 runs (2 to 6 atoms): 8 to 24 s each on 8 vCPUs (AMD EPYC).", "r²SCAN+rVV10 single point of a molecule in our DFT code, with a search for lower electronic states, 2 runs (9 atoms): 133 to 178 s each on 16 vCPUs (Intel Xeon 6975P-C, Intel Xeon Platinum 8259CL).", "rev-vdW-DF2 single point of a molecule in our DFT code, with a search for lower electronic states (9 atoms): 85 s on 16 vCPUs (Intel Xeon 6975P-C).", "RPBE single point of a molecule in our DFT code, with a search for lower electronic states (9 atoms): 62 s on 16 vCPUs (AMD EPYC 9755).", "r²SCAN+rVV10 single point of the bulk crystal in our DFT code, with a search for lower electronic states (1 atoms): 4 s on 16 vCPUs (AMD EPYC).", "rev-vdW-DF2 single point of the bulk crystal in our DFT code, with a search for lower electronic states (1 atoms): 6 s on 16 vCPUs (AMD EPYC).", "RPBE single point of the bulk crystal in our DFT code, with a search for lower electronic states (1 atoms): 4 s on 16 vCPUs (AMD EPYC)."]}